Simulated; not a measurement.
{"formula": "Ag2CuHF6", "space_group": "Pmn2_1", "property": "relaxed structure and formation energy", "method": {"name": "r²SCAN", "program": "dft", "known_error": "On oxides and halides in our tests, it missed measured formation enthalpies by 0.07 eV per atom and volumes by 1% on average. Its competing phases and elements may have used any of our builds. Put on one zero, their energies agreed within 0.13 meV per atom in nine of ten, but about one magnetic run in fifty ended in another state."}, "notes": ["A learned potential took the relaxation's first steps, and DFT finished it. No distortion of lower symmetry was looked for, except any that an order of spins or orbitals brings, so the crystal may be unstable against one.", "The hull is built from a list of measured and predicted phases of these elements, in the same method. Most of those were relaxed by a learned potential and then loosely by DFT, which in a few left the potential's cell as it was.", "In our tests the cohesive energies of 22 transition metals missed by 0.4 eV per atom on average, and a compound carries its elements' errors in proportion.", "A label such as F1 counts that element's sites, in the structure's order.", "The formation energy is relative to fcc Ag, fcc Cu, H₂ molecules and F₂ molecules.", "Our list of phases has no other structure of this formula, so none was compared.", "r²SCAN can choose the wrong magnetic order, or give one to a crystal that really has none."], "caution": "Some of these results are doubtful; see the notes after them.", "values": {"formation_energy_eV_per_atom": -1.486, "energy_above_hull_meV_per_atom": 46, "cohesive_energy_eV_per_atom": 3.21, "band_gap_eV": 0.12, "gap_is_direct": true, "least_direct_gap_eV": 0.12, "density_g_per_cm3": 5.02, "volume_Å3_per_atom": 13.04, "magnetic_order": "ferrimagnetic", "kind_of_order_is_decided_in_this_method": true, "net_moment_μB_per_formula_unit": 0.0, "dimensions_of_bonding": 3, "is_polar": true, "nearest_neighbours_Å": {"H–F": 1.01, "Cu–F": 1.86, "Ag–F": 2.21}, "neighbours": {"Ag": "6 F at 2.21 to 2.58 Å [AgF₆ octahedron, uneven bonds, angles 74 to 118°]", "Cu": "6 F (4 at 1.86 to 1.88 and 2 at 2.64 to 2.78 Å) [CuF₄ square]", "H": "1 F at 1.01 Å, facing 1 F at 1.35 Å (F–H···F 180°)", "F1": "1 H at 1.01 Å, 2 Ag at 2.58 Å and 1 Cu at 2.64 Å", "F2": "1 H at 1.35 Å (bonded to another atom), 2 Ag at 2.21 Å (Ag–F–Ag 115°) and 1 Cu at 2.78 Å", "F3 and F4": "1 Cu at 1.86 to 1.88 Å and 2 Ag at 2.22 to 2.34 Å"}, "shortest_distances_of_other_pairs_Å": {"Ag–Cu": 3.48, "Ag–Ag": 3.73}, "lowest_mixture_of_other_formulas": [{"formula": "Ag3CuF6", "space_group": "P2_1/c", "share_of_atoms": 0.333, "formation_energy_eV_per_atom": -1.444, "structure_is_from": "OQMD"}, {"formula": "Ag3CuF8", "space_group": "R-3m", "share_of_atoms": 0.267, "formation_energy_eV_per_atom": -1.467, "structure_is_by_analogy": true}, {"formula": "AgH3F4", "space_group": "R-3c", "share_of_atoms": 0.267, "formation_energy_eV_per_atom": -1.554, "structure_is_by_analogy": true}, {"formula": "CuF2", "space_group": "P2_1/c", "share_of_atoms": 0.133, "formation_energy_eV_per_atom": -1.833, "structure_is_from": "the Materials Project"}], "energy_above_that_mixture_meV_per_atom": 46}, "structure": {"cell": {"a": 9.369, "b": 6.049, "c": 4.601}, "sites": [["Ag", "4b", 0.1991, 0.2294, 0], ["Cu", "2a", 0, 0.7149, 0.0311], ["H", "2a", 0, 0.1778, 0.5185], ["F", "2a", 0, 0.0835, 0.3374], ["F", "2a", 0, 0.3043, 0.7602], ["F", "4b", 0.1417, 0.5603, 0.228], ["F", "4b", 0.1446, 0.8734, 0.837]], "relaxed_in": "r²SCAN", "before_relaxation": {"source": "a calculated one from the Alexandria database", "space_group": "P2_1/c", "cell": {"a": 6.081, "b": 4.842, "c": 11.268, "beta": 121.78}, "sites": [["Ag", "4e", 0.3088, 0.0032, 0.8066], ["Cu", "2a", 0, 0, 0], ["H", "2d", 0.5, 0, 0.5], ["F", "4e", 0.0043, 0.2075, 0.1384], ["F", "4e", 0.2681, 0.7054, 0.6388], ["F", "4e", 0.4035, 0.2054, 0.5006]]}}, "notes_on_the_results": {"notes": ["The crystal's relaxation began in space group P2_1/c with 20 atoms in the primitive cell, and didn't keep that symmetry.", "Through its 6 F, Ag shares edges with 1 Ag and 2 Cu, and corners with 4 Ag (Ag–F–Ag 110 to 124°) and 2 Cu. Through its 6 F, Cu shares edges with 4 Ag, and corners with 4 Ag.", "The band gap is direct, at a point near k = (0.39, 0, 0.02). Both edges of the gap belong to the spin of the positive moments. The valence bands are as high at a point near k = (0.39, 0.23, 0), to within 0.01 eV. Here k is in the reciprocal axes of the conventional cell.", "Without a U, the gap in r²SCAN of a compound with moments on an open d shell can be several times too narrow."]}, "run_times": {"relaxation_and_ground_state": ["The learned potential PET-MAD, first guess at the structure, which DFT may not use (20 atoms): 13 s on 4 vCPUs (AMD EPYC).", "r²SCAN single point, 2 runs (20 atoms): 28 s (96 k-points, light settings) and 42 s (36 k-points, spin-polarised) on 4 vCPUs (Intel Xeon).", "r²SCAN single point, 33 runs (spin-polarised): from 6 s (20 atoms, 120 k-points, light settings) to 82 s (40 atoms, 60 k-points, light settings) on 16 vCPUs, summing to 16 min.", "r²SCAN relaxation, 15 runs: from 35 s (20 atoms, 336 k-points, spin-polarised, 2 steps) to 12 min (40 atoms, 72 k-points, spin-polarised, 12 steps) on 16 vCPUs, summing to 43 min.", "r²SCAN single point with band energies, 3 runs (20 atoms, 144 k-points, spin-polarised): from 20 s (bands at 47 k-points) to 2.4 min (bands at 154 k-points) on 16 vCPUs, summing to 3.6 min.", "Together these used 17 vCPU-hours."]}}